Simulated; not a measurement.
{"formula": "Sr3As2", "space_group": "Pnma", "property": "band gap under pressure", "method": {"name": "r²SCAN+rVV10, from cells of slightly less and more volume with the shape and atoms relaxed, at 0 K", "program": "dft", "known_error": "In our tests of r²SCAN on nine mostly stiff crystals without moments, the gap's dE/d ln V was on average 1.0 eV from the measured one and its dE/dP 7 meV per GPa, though a soft crystal's error per GPa can be many times that."}, "notes": ["The remaining notes are on the crystal's structure and ground state.", "The gap in r²SCAN+rVV10 is typically 20 to 30% too narrow, by our tests."], "values": {"gap_slope_with_pressure_meV_per_GPa": 45.6, "gap_slope_with_log_volume_eV": -1.78, "least_direct_gap_slope_with_log_volume_eV": -1.78, "hydrostatic_bulk_modulus_GPa": 39.0}, "structure": {"cell": {"a": 8.126, "b": 4.536, "c": 17.212}, "sites": [["Sr", "4c", 0.0178, 0.25, 0.106], ["Sr", "4c", 0.1425, 0.25, 0.7172], ["Sr", "4c", 0.369, 0.25, 0.9363], ["As", "4c", 0.1537, 0.25, 0.3007], ["As", "4c", 0.2681, 0.25, 0.5448]], "relaxed_in": "r²SCAN+rVV10", "starting_structure": "a guess, made by putting other elements into another crystal's structure, and relaxing or resizing it with learned potentials"}, "ground_state": {"method": "r²SCAN+rVV10", "program": "dft", "energy_above_hull_meV_per_atom": 0, "band_gap_eV": 1.2, "magnetic_order": "none"}, "notes_on_the_results": {"notes": ["With 2% less and more volume (steps of 0.02 in ln V), and the shape and atoms relaxed, the pressure changes by +0.81 and −0.75 GPa, which is a bulk modulus of 39.0 GPa. Each 1% of volume changes a by 0.37%, b by 0.25% and c by 0.39%.", "The r²SCAN+rVV10 gap changes by +35 meV when squeezed and by −36 meV when stretched, so dE/d ln V is −1.78 eV and dE/dP is 45.6 meV per GPa.", "The gap stays direct, so the least direct gap has nearly the same slope."]}, "run_times": {"this_property": ["r²SCAN+rVV10 relaxation in a fixed cell, 6 runs (20 atoms, 64 k-points): from 18 s (1 step) to 28 s (3 steps) on 16 vCPUs (AMD EPYC), summing to 2.5 min.", "r²SCAN+rVV10 single point with band energies, 3 runs (20 atoms, bands at 36 k-points): from 14 s (16 k-points) to 16 s (18 k-points) on 16 vCPUs (AMD EPYC), summing to 45 s.", "Together these used 51 vCPU-minutes."]}}